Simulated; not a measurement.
{"molecule": "Cu(PH3)", "what": "The cross section and rate for the ionisation of (phosphine)copper by electrons, with its polarisability, in the gas", "formula": "H3CuP", "ligands": {"PH3": "phosphine"}, "about": "Each species is calculated as one molecule in vacuum, in its lowest form found. Molecules are chosen to fill series, and some have never been made.", "series": ["The ions of M(PH3), in the gas", "The ions of CuL (L neutral), in the gas"], "method": {"structure": "The lowest form found of the neutral, a doublet, from starts that the learned potential OrbMol-v2 proposed. It was relaxed in ωB97X-D3(BJ), in PySCF.", "cross_section": "The binary-encounter-Bethe (BEB) model of Kim and Rudd (Phys. Rev. A 50, 3954), a formula with no fitted constant, on the binding and kinetic energies of Hartree–Fock orbitals from PySCF 2.15.1. Those are in def2-TZVP. The level with the largest share (97%) of the orbital that ωB97X-D3(BJ)'s ion lacks is moved to ωB97M-V's vertical ionisation energy, as is any that lies above that, and the others keep Hartree–Fock's energies, which are often too deep. The rates depend strongly on those levels, so they're rougher than the peak. It's the total over all the ions that a collision gives, but leaves out excitation followed by autoionisation. Orbitals of like energies are listed together. Atoms beyond Ne have that basis uncontracted, and SBKJC core potentials, after Huo and Kim (Chem. Phys. Lett. 319, 576). Ionisation from those cores is left out.", "on_G₀W₀'s_levels": "The same sum, on ωB97X-D3(BJ)'s orbitals in that basis, with their binding energies from PySCF's G₀W₀ (density-fitted, by analytic continuation), and with no level moved. Each estimates a band of the photoelectron spectrum, without spin–orbit coupling, though beyond about 20 eV a real band often breaks up into satellites. Levels that DFT puts deeper than 40 eV only keep DFT's energies, and are marked so. A level's make-up is Löwdin's, in the free atoms' orbitals. Each spin has levels of its own, which only roughly stand for the ion's multiplets.", "dipole_and_polarisability": "ωB97M-V without its VV10 term, in PySCF, with all electrons in x2c-TZVPPall and diffuse functions. The polarisability is the electronic part alone, from the dipole in small static fields."}, "checks_against_measurements": ["On 1 measured peak cross section of a transition metal's compound, BEB on Hartree–Fock's levels is off by 0.30 Å² (2.0%), but that is too few to judge. BEB on G₀W₀'s levels is off by 9.7%.", "The rates, and the cross sections away from the peak, aren't checked.", "On 23 measured first photoelectron bands of transition metals' compounds (mostly closed shells), G₀W₀ is off by a mean of 0.25 eV (2.6%) and at most 0.7 eV, which passes the limit of 5% that was set beforehand. Their deeper levels aren't checked.", "On 16 measured polarisabilities (of hydrides, halides, three metallocenes and OsO4), ωB97M-V is off by a mean of 0.31 Å³ (3.6%), which passes the limit of 6% that was set beforehand, as do its trends. It had no case like this one, so this counts as unchecked."], "vertical_ionisation_energy_eV": {"ωB97M-V": 5.79, "PBE0-D3(BJ)": 5.95, "r²SCAN-D4": 6.22, "B2GP-PLYP-D3(BJ)": 5.87, "CCSD(T)": 5.87}, "Hartree–Fock_orbitals_[binding_eV,kinetic_eV,electrons]": [[5.1, 10.0, 1, "moved to the ionisation energy"], [11.4, 126.6, 2], [12.9, 251.1, 8], [14.1, 139.2, 2], [15.6, 20.3, 4], [24.6, 10.5, 2], [91.5, 137.2, 6], [140.1, 72.1, 2]], "BEB_cross_section_Å²": {"8 eV": 1.03, "10 eV": 1.75, "12 eV": 2.29, "15 eV": 3.04, "20 eV": 4.49, "30 eV": 6.35, "50 eV": 7.71, "70 eV": 7.92, "100 eV": 7.67, "200 eV": 6.39, "500 eV": 4.13, "1000 eV": 2.65}, "its_peak": {"eV": 68, "Å²": 7.92}, "BEB_rate_coefficient_for_Maxwellian_electrons_m³_per_s": {"kT = 2 eV": {"value": 2.1e-15, "with_the_methods'_highest_and_lowest_ionisation_energies": [1.5e-15, 2.1e-15]}, "kT = 3 eV": {"value": 7.5e-15, "with_the_methods'_highest_and_lowest_ionisation_energies": [5.8e-15, 7.5e-15]}, "kT = 5 eV": {"value": 2.5e-14, "with_the_methods'_highest_and_lowest_ionisation_energies": [2.1e-14, 2.5e-14]}, "kT = 10 eV": {"value": 7.8e-14, "with_the_methods'_highest_and_lowest_ionisation_energies": [7.1e-14, 7.8e-14]}}, "on_G₀W₀'s_levels": {"G₀W₀_levels_[binding_eV,kinetic_eV,electrons,make-up]": [[5.7, 15.9, 1, "79% Cu 4s"], [8.7, 216.3, 1, "81% Cu 3d"], [9.0, 217.6, 1, "81% Cu 3d"], [9.2, 252.2, 6, "99% Cu 3d"], [9.4, 257.4, 2, "100% Cu 3d"], [12.4, 45.1, 1, "64% P 3p"], [12.6, 47.3, 1, "61% P 3p"], [14.8, 17.8, 4, "50% H 1s, 46% P 3p"], [22.0, 10.4, 2, "58% P 3s, 37% H 1s"], [78.1, 137.1, 6, "100% Cu 3p", "DFT's"], [121.8, 71.9, 2, "100% Cu 3s", "DFT's"]], "BEB_cross_section_Å²": {"8 eV": 0.901, "10 eV": 1.65, "12 eV": 2.44, "15 eV": 3.54, "20 eV": 5.48, "30 eV": 7.9, "50 eV": 9.61, "70 eV": 9.87, "100 eV": 9.59, "200 eV": 8.01, "500 eV": 5.2, "1000 eV": 3.34}, "its_peak": {"eV": 68, "Å²": 9.88}, "BEB_rate_coefficient_for_Maxwellian_electrons_m³_per_s": {"kT = 2 eV": 2.1e-15, "kT = 3 eV": 7.8e-15, "kT = 5 eV": 2.8e-14, "kT = 10 eV": 9.4e-14}, "agreement": "Its first level, at 5.68 eV, is 2% below ωB97M-V's vertical ionisation energy. Its peak is 25% above that on Hartree–Fock's levels, and its rate at kT = 3 eV is 5% above theirs."}, "in_ωB97M-V": {"dipole_moment_D": 4.0, "mean_polarisability_Å³": 13.6}, "atoms_in_ωB97X-D3(BJ)_Å": "Cu 0.000 0.000 0.000; P 1.158 1.976 0.357; H 1.693 2.682 -0.739; H 2.319 1.976 1.157; H 0.511 3.065 0.977", "run_times": ["ωB97X-D3(BJ) relaxations of a neutral species, with its vibrations, and its single points in four functionals and with spin–orbit coupling, and its ions at that structure, its Hartree–Fock orbitals and its dipole in small fields, in PySCF (5 atoms): 260 s on 4 vCPUs (AMD EPYC).", "ωB97X-D3(BJ) single points of a neutral and its cation, with the neutral's Hartree–Fock orbitals and G0W0 levels, in PySCF (5 atoms): 40 s on 4 vCPUs (Intel Xeon)."]}